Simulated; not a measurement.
{"formula": "K2MgPuO6", "space_group": "Fm-3m", "property": "electric field gradients and quadrupole couplings", "method": {"name": "r²SCAN", "program": "dft", "known_error": "In our tests on 74 crystals, 83 quadrupole couplings of various elements lay typically 10% from the measured ones, and within 25% four times in five, though small ones can be far off."}, "notes": ["The gradients are for atoms at rest. Vzz is the tensor's principal value of largest size. A coupling is the size of eQVzz/h, for the isotope's tabulated quadrupole moment Q (Stone, IAEA, INDC(NDS)-0833, 2021).", "Spin–orbit coupling is left out, which can move the gradients at and beside Pu. In our tests it moved some heavy elements' by next to nothing, and Bi's in Bi₂Se₃ by over half.", "The remaining notes are on the crystal's structure and ground state.", "The ground state's two gaps alone don't show whether spin–orbit coupling has inverted the bands.", "Where empty 5f levels set the gap, that in r²SCAN can be far narrower than a hybrid functional's, and we haven't tested it against measurement.", "With spin–orbit coupling a gap in r²SCAN is usually too narrow, unless the bands are inverted, so it needn't be nearer the real one than the gap without."], "values": {"sites": {"K": {"Vzz_1e21_V_per_m2": 0.0}, "Mg": {"Vzz_1e21_V_per_m2": 0.0}, "Pu": {"Vzz_1e21_V_per_m2": 0.0}, "O": {"Vzz_1e21_V_per_m2": 5.56, "asymmetry": 0.0, "Vzz_axis": "along ⟨100⟩ (along its bonds to Mg and Pu)", "isotope": "17O", "quadrupole_coupling_size_MHz": 3.44, "highest_NQR_line_MHz": 1.03}}}, "structure": {"cell": {"a": 8.157}, "sites": [["K", "8c", 0.25, 0.25, 0.25], ["Mg", "4a", 0, 0, 0], ["Pu", "4b", 0.5, 0.5, 0.5], ["O", "24e", 0.2591, 0, 0]], "relaxed_in": "r²SCAN", "starting_structure": "a calculated one from the Alexandria database"}, "ground_state": {"method": "r²SCAN", "program": "dft", "energy_above_hull_meV_per_atom": 99, "magnetic_order": "none"}, "notes_on_the_results": {"notes": ["Among the atoms of O, Vzz lies along 3 different directions.", "By Löwdin's projections, O's p orbital along the axis of Vzz holds 1.53 electrons, and the two across it 1.65 each on average. These counts move charge from anions to cations, so they compare only between sites with like neighbours, and to about 0.03 electron. In our tests an imbalance of under 0.2 electron followed the gradient poorly."]}, "run_times": {"this_property": ["r²SCAN single point with electric field gradients (10 atoms, 7×7×7 k-mesh): 9 s on 4 vCPUs (Intel Xeon).", "r²SCAN single point (10 atoms, 7×7×7 k-mesh): 10 s on 4 vCPUs (Intel Xeon).", "Together these used 76 vCPU-seconds."]}}